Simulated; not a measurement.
{"formula": "BeF2", "space_group": "P6_222", "property": "Bader charges", "method": {"name": "r²SCAN, with Bader's analysis of the density", "program": "our DFT code", "known_error": "In our tests on over 100 crystals, our DFT code's and VASP's mean charges of an element differed by 0.01 e in the median, and by about 0.3 e at most, in perchlorates, where our DFT code's match a calculation with all the electrons."}, "notes": ["A Bader charge is not an oxidation state: in a salt it's usually smaller, and in an alloy it also counts how the atoms share the space.", "Our own script averages the atoms' charges, and gives any maximum of the density on a bond between two like atoms of a non-metal or metalloid to those atoms.", "The remaining notes are on the crystal's structure and ground state.", "A real form can lie above another if it is made at high pressure or temperature. DFT can also misrank two forms, as r²SCAN puts rutile above anatase, and hcp Co above bcc.", "The gap of a halide in r²SCAN is typically 25 to 35% too narrow, by our tests."], "caution": "The crystal's structure or ground state is in some doubt; see the notes after the results.", "values": {"mean_charges_e": {"Be": 1.79, "F": -0.9}, "mean_basin_volumes_Å3": {"Be": 1.3, "F": 17.1}}, "structure": {"cell": {"a": 4.862, "c": 5.33}, "sites": [["Be", "3c", 0.5, 0, 0], ["F", "6j", 0.2093, 0.4186, 0.5]], "relaxed_in": "r²SCAN", "starting_structure": "a calculated one from the Materials Project"}, "ground_state": {"method": "r²SCAN", "program": "our DFT code", "energy_above_hull_meV_per_atom": 10, "magnetic_order": "none"}, "notes_on_the_results": {"notes": ["The basins leave out 3% of the cell, where the density is under 0.001 electrons per bohr³.", "The remaining notes are on the crystal's structure and ground state.", "The crystal lies 10 meV per atom above another structure of this formula, a measured one (COD 4324085) in space group P3_121."]}, "run_times": {"this_property": ["Our DFT code, r²SCAN single point with Bader charges (9 atoms, 448 k-points): 5 s on 4 vCPUs (AMD EPYC)."]}}